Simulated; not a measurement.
{"compound": "Cu2(iPr-amd)2", "formula": "C16H34Cu2N4", "g_per_mol": 409.6, "ligands_with_charges_guessed_from_their_bond_lengths": {"iPr-amd": "CC(C)N=C(C)[N-]C(C)C, bound by 2 N to 2 metal atoms"}, "crystal": "The start is a measured structure (at 293 K, Booyong S. Lim et al., 2003, doi:10.1021/ic0345424; COD 4312583). As it's used here, it's in C2/c and is made of molecules, with 4 C16H34Cu2N4 in a primitive cell.", "method": "Plane-wave PAW DFT in VASP 6.6.1, at 520 eV, without spin–orbit coupling. rev-vdW-DF2 relaxed the crystal, with its cell and in its starting symmetry unless a mode at Γ proved clearly unstable, and the free molecule. r²SCAN-D4, r²SCAN+rVV10 and, in all but the dearest crystals, PBE0-D4 are single points on those structures. The compound is taken to stay this crystal and to evaporate whole: melting, other crystal forms, the loss of a ligand and decomposition weren't calculated, so a value doesn't show that it can be sublimed. Each molecule is in a cube that keeps it over 9 Å from its images, with a dipole correction. The crystal's k-mesh is 2×2×1 for its energies, in a primitive cell of 11.1×13.9×14.7 Å, and repeats over at least 10.5 Å for its relaxation. PBE0's exact exchange is cut off at 7 Å in both phases. No other size of molecule was tried in the vapour. Every method shares rev-vdW-DF2's harmonic vibrations. The crystal has no thermal expansion or disorder, which overstates the entropy of sublimation and the pressure. The gas is ideal, with one conformer and any mirror image. Above its melting point the real pressure is the liquid's, which is lower. The vibrations come from finite differences, of 0.007 Å in the gas and 0.015 Å in the crystal, in a cell of 224 atoms at one k-point, with Phonopy and no dipole–dipole correction. Imaginary modes count as real, and none as under 8 cm⁻¹. By our own approximation, each group that can turn has a weak further spring, so that its entropy tends to a free rotor's and doesn't grow without limit.", "known_errors": ["In a check against measurements, rev-vdW-DF2 met our marks for enthalpies and temperatures, but missed our mark for changes between like compounds. They're mostly halides, carbonyls, cyclopentadienyls and β-diketonates, with no amide or alkoxide. Some vibrations, single points and gases' shapes were redone after its first scores.", "On 69 measured crystals the enthalpy's mean error was 13% in rev-vdW-DF2, 13% in r²SCAN-D4, 19% in r²SCAN+rVV10 and 11% in PBE0-D4, with biases of +8%, +3%, +17% and +3%. Part of that is the measurements', as two of one compound differ by 13% on average, in the 39 that have several. In rev-vdW-DF2 the change between 92 like pairs was off by 14 kJ/mol (81% of its mean size), with the right sign in 40 of the 53 changes of 10 kJ/mol or more.", "On 29, the kelvins at which a measured pressure is reached were off by 8%, 12%, 8% and 12%, in that order of methods, and the pressures by a mean 1.0, 1.6, 1.0 and 1.7 powers of ten. For the 16 metal-organics, hypothetical packings included, log10 of the calculated pressure over the measured one averaged +1.2, +1.9, +0.1 and +2.4, and 9 M(acac)3's entropies of sublimation were 12 to 20% too high, which r²SCAN+rVV10's high enthalpies offset.", "Hypothetical packings were off by 24% in 25 enthalpies and 15% in 6 temperatures, in rev-vdW-DF2. The worst temperature, ZrBr4's, was off by -44%.", "A second DFT program, our DFT code, repeated 44 early crystals' static energies on the same structures. It differed by a mean 1.5% in r²SCAN+rVV10, but was always lower in rev-vdW-DF2: by 4 to 7% for compounds with carbon, and by up to 18% for halides.", "In small crystals, 680 eV (six tested) or finer grids (five) moved the static energies by 0.6% at most. Another 3 Å on the least vacuum and the mesh's least repeat (eleven) moved them by up to 0.3%, or 2% in SbI3. A larger cell for the vibrations moved six crystals' entropies by up to 1.6%, and their lowest optical modes by up to 7%, but in 39 whose first cell had forces of over 0.04 eV/Å it moved the entropy by up to 6%, and in 17 of those a low mode by 10 to 58%. ", "For a random 30 early molecules of over 35 atoms, a longer search of the gas's shapes, from another seed, gained at most 0.6 kJ/mol (0.3% of the static energy). "], "spin": {"net_unpaired_electrons": "0", "about": "No other spin of the crystal's own molecule was calculated. The monomer's spin was chosen separately."}, "sublimation": [{"change": "Cu2(iPr-amd)2, crystal → Cu2(iPr-amd)2, gas", "static_energy_kJ_per_mol": {"rev-vdW-DF2": 143.6, "r²SCAN-D4": 134.0, "r²SCAN+rVV10": 151.0, "PBE0-D4": 126.3, "range": "24.7 kJ/mol, 18% of their mean size"}, "enthalpy_at_298_K_kJ_per_mol": {"rev-vdW-DF2": 140.1, "r²SCAN-D4": 130.4, "r²SCAN+rVV10": 147.5, "PBE0-D4": 122.7, "range": "24.8 kJ/mol, 18% of their mean size"}, "entropy_at_298_K_and_1_bar_J_per_mol_K": 246, "zero_point_change_kJ_per_mol": -2.7}, {"change": "1/2 Cu2(iPr-amd)2, crystal → CuC8H17N2 (the monomer), gas", "static_energy_kJ_per_mol": {"rev-vdW-DF2": 285.5, "r²SCAN-D4": 301.7, "r²SCAN+rVV10": 312.4, "PBE0-D4": 274.9, "range": "37.5 kJ/mol, 13% of their mean size"}, "enthalpy_at_298_K_kJ_per_mol": {"rev-vdW-DF2": 277.7, "r²SCAN-D4": 294.0, "r²SCAN+rVV10": 304.7, "PBE0-D4": 267.2, "range": "37.5 kJ/mol, 13% of their mean size"}, "entropy_at_298_K_and_1_bar_J_per_mol_K": 241, "zero_point_change_kJ_per_mol": -8.4}], "vapour_pressure_over_the_crystal": {"°C": [25, 150, 200, 250], "log10_Pa": {"r²SCAN-D4": [-5.0, 1.7, 3.4, 4.7], "r²SCAN+rVV10": [-8.0, -0.4, 1.5, 3.0], "PBE0-D4": [-3.6, 2.7, 4.2, 5.5]}, "K_at_which_it_is_133_Pa_(1_Torr)": {"rev-vdW-DF2": 467, "r²SCAN-D4": 434, "r²SCAN+rVV10": 492, "PBE0-D4": 408, "range": "84 K, 19% of their mean size"}, "share_of_the_molecules_there": {"Cu2(iPr-amd)2": {"rev-vdW-DF2": 1.0, "r²SCAN-D4": 1.0, "r²SCAN+rVV10": 1.0, "PBE0-D4": 1.0}, "CuC8H17N2 (the monomer)": {"rev-vdW-DF2": 2.3e-16, "r²SCAN-D4": 1.2e-20, "r²SCAN+rVV10": 1.2e-17, "PBE0-D4": 1.8e-19}}}, "parts_of_the_first_static_energy_kJ_per_mol": {"parting_the_rigid_molecules_in_rev-vdW-DF2": 146.9, "their_relaxing_in_the_gas_in_rev-vdW-DF2": -3.3, "the_D4_term_of_r²SCAN-D4": 87.1, "the_D4_term_of_PBE0-D4": 142.4}, "in_rev-vdW-DF2": {"mean_bonds_Å": {"measured": {"Cu–N": 1.869, "Cu to Cu (bridged, and perhaps no bond)": 2.414}, "relaxed_crystal": {"Cu–N": 1.879, "Cu to Cu (bridged, and perhaps no bond)": 2.419}, "gas": {"Cu–N": 1.878, "Cu to Cu (bridged, and perhaps no bond)": 2.413}}, "crystal": {"density_g_per_cm3": 1.414, "short_contacts_between_molecules_Å": {"C···H": 2.73, "H···H": 2.21, "C···C": 3.39, "Cu···C": 3.66}, "lowest_optical_modes_at_Γ_cm-1": "21 22 28 29 31 33 37 40 40 43 43 46", "space_group": "C2/c", "hall_symbol": "-C 2yc", "cell_Å_and_degrees": [25.45, 11.08, 18.62, 90.0, 132.864, 90.0], "fractional_sites": "Cu 0.5165 0.5491 0.0709; Cu 0.2934 0.1769 0.0195; N 0.4414 0.6589 0.9847; N 0.4107 0.5662 0.8484; N 0.3053 0.2700 0.9470; N 0.2197 0.4080 0.9065; C 0.4036 0.6579 0.8881; C 0.3523 0.7601 0.8235; C 0.4371 0.6983 0.1099; C 0.4825 0.8579 0.0670; C 0.3421 0.4306 0.7062; C 0.9107 0.1041 0.7172; C 0.4297 0.7533 0.0280; C 0.3676 0.5602 0.7421; C 0.2715 0.3760 0.9082; C 0.2923 0.4593 0.8664; C 0.3451 0.0997 0.9099; C 0.4351 0.2435 0.0488; C 0.0994 0.4930 0.8088; C 0.2072 0.6277 0.9181; C 0.3602 0.2303 0.9465; C 0.1755 0.5158 0.8524; H 0.3496 0.7779 0.7631; H 0.3682 0.8443 0.8649; H 0.2973 0.7382 0.7904; H 0.3986 0.6240 0.0820; H 0.4278 0.7671 0.1429; H 0.4915 0.6612 0.1683; H 0.4773 0.8982 0.0082; H 0.5380 0.8241 0.1239; H 0.4739 0.9296 0.0990; H 0.3084 0.3983 0.7195; H 0.3109 0.4253 0.6271; H 0.8885 0.8689 0.7446; H 0.9589 0.0477 0.7553; H 0.8783 0.0994 0.6376; H 0.9285 0.1982 0.7409; H 0.3744 0.7888 0.9726; H 0.3190 0.6165 0.7018; H 0.2741 0.5521 0.8586; H 0.3508 0.4627 0.9142; H 0.2694 0.4286 0.7937; H 0.2915 0.0916 0.8356; H 0.3466 0.0388 0.9584; H 0.3854 0.0688 0.9082; H 0.4472 0.3390 0.0715; H 0.4767 0.2096 0.0504; H 0.4385 0.1931 0.1029; H 0.0744 0.4158 0.7579; H 0.1003 0.4730 0.8678; H 0.0655 0.5732 0.7689; H 0.2631 0.6435 0.9533; H 0.1757 0.7090 0.8763; H 0.2071 0.6152 0.9768; H 0.3581 0.2855 0.8952; H 0.1712 0.5327 0.7899"}, "gas": {"Cu2(iPr-amd)2": {"search": "The learned potential OrbMol-v2 relaxed 40 shaken starts, with any groups turned, and no other isomer tried. DFT relaxed the shape that it has in the crystal's start, and the potential's lowest. They ended within 0.3 kJ/mol.", "ligand_atoms_at_bonding_distance": "Cu has 2 N (×2)", "dipole_D": 0.0, "symmetry_within_0.3_Å": {"symmetry_number": 2}, "lowest_modes_cm-1": "3 37 38 49 56 57 59 87 92 98 99 119", "structure_Å": "Cu 0.277 0.650 -0.978; Cu -0.277 -0.650 0.978; N 1.901 -0.287 -1.087; N 1.367 -1.540 0.799; N -1.367 1.540 -0.799; N -1.901 0.287 1.087; C 2.249 -1.171 -0.140; C -2.249 1.171 0.140; C 3.651 -1.756 -0.132; C -3.651 1.756 0.132; C 2.049 0.177 -3.491; C 3.559 1.376 -1.861; C 0.489 -3.480 2.017; C 2.152 -1.926 3.112; C -0.489 3.480 -2.017; C -2.152 1.926 -3.112; C -2.049 -0.177 3.491; C -3.559 -1.376 1.861; C 2.823 0.068 -2.175; C 1.699 -2.568 1.796; C -1.699 2.568 -1.796; C -2.823 -0.068 2.175; H 3.975 -1.998 0.886; H 4.380 -1.049 -0.544; H 3.705 -2.680 -0.731; H -3.975 1.998 -0.886; H -4.380 1.049 0.544; H -3.705 2.680 0.731; H 1.527 -0.766 -3.715; H 2.731 0.411 -4.324; H 1.291 0.976 -3.431; H 4.144 1.289 -0.932; H 2.829 2.189 -1.718; H 4.242 1.658 -2.679; H 0.173 -3.942 1.070; H 0.731 -4.277 2.737; H -0.364 -2.904 2.414; H 1.350 -1.279 3.506; H 2.388 -2.690 3.871; H 3.042 -1.296 2.962; H -0.173 3.942 -1.070; H -0.731 4.277 -2.737; H 0.364 2.904 -2.414; H -3.042 1.296 -2.962; H -1.350 1.279 -3.506; H -2.388 2.690 -3.871; H -2.731 -0.411 4.324; H -1.291 -0.976 3.431; H -1.527 0.766 3.715; H -4.144 -1.289 0.932; H -2.829 -2.189 1.718; H -4.242 -1.658 2.679; H 3.569 -0.732 -2.319; H 2.510 -3.214 1.420; H -2.510 3.214 -1.420; H -3.569 0.732 2.319"}, "CuC8H17N2 (the monomer)": {"search": "The learned potential OrbMol-v2 relaxed 48 shaken starts, with its groups turned and its ligands swung about the metal. DFT relaxed the shape that it has in the crystal's start, and the potential's lowest. The second ended lower, by 0.7 kJ/mol.", "net_unpaired_electrons": 0, "ligand_atoms_at_bonding_distance": "Cu has 2 N", "dipole_D": 0.64, "symmetry_within_0.3_Å": {"symmetry_number": 1, "is_chiral": true}, "lowest_modes_cm-1": "38 40 65 91 93 108 119 134 222 223 243 252", "structure_Å": "Cu -0.472 -0.855 -1.080; N -0.440 -0.571 0.897; N 0.595 0.753 -0.596; C 0.319 0.511 0.690; C 0.834 1.399 1.797; C -1.388 -2.416 2.146; C -2.373 -0.100 2.353; C 2.960 1.081 -1.197; C 1.102 2.297 -2.398; C -1.090 -0.917 2.146; C 1.571 1.721 -1.062; H 0.530 1.038 2.786; H 0.455 2.425 1.671; H 1.933 1.450 1.769; H -0.462 -2.996 2.019; H -1.872 -2.723 3.085; H -2.063 -2.662 1.309; H -2.155 0.979 2.380; H -3.068 -0.283 1.518; H -2.876 -0.376 3.294; H 2.915 0.248 -1.917; H 3.304 0.674 -0.233; H 3.704 1.811 -1.553; H 0.121 2.782 -2.289; H 1.001 1.487 -3.138; H 1.821 3.035 -2.785; H -0.407 -0.716 2.999; H 1.642 2.559 -0.339"}}}, "doubts": ["Some of these results are doubtful; see the notes after them."], "notes_on_the_results": {"doubts": ["Free Cu2(iPr-amd)2 has 1 mode under 15 cm⁻¹ in size. Unless it's only a group's turning, such a mode swings too far in the harmonic model, and each may overstate the pressure two to four times."]}, "run_times": ["r²SCAN single point on a molecule, to choose its spin, in VASP, 3 runs (28 to 56 atoms): 100 to 132 s each on 16 vCPUs (AMD EPYC, Intel Xeon).", "rev-vdW-DF2 relaxation of a crystal and its cell in VASP (224 atoms): 1,988 s on 32 vCPUs (AMD EPYC).", "rev-vdW-DF2 force constants of a crystal by finite differences in VASP, 8 runs (224 atoms): 2,469 to 5,335 s each on 32 vCPUs (AMD EPYC, Intel Xeon).", "phonons and free energies from the force constants, in Phonopy (224 atoms): 11 s on 4 vCPUs (AMD EPYC).", "single points on a crystal, up to r²SCAN+rVV10, in VASP (224 atoms): 1,028 s on 32 vCPUs (AMD EPYC).", "single points on a crystal, up to PBE0, in VASP (224 atoms): 11,105 s on 32 vCPUs (AMD EPYC).", "rev-vdW-DF2 single point on a molecule in its crystal's shape, in VASP, 2 runs (56 atoms): 189 to 272 s each on 16 vCPUs (AMD EPYC, Intel Xeon).", "a search of a molecule's shapes, with the learned potential OrbMol-v2, 3 runs (28 to 56 atoms): 127 to 205 s each on 8 vCPUs (AMD EPYC, Intel Xeon).", "rev-vdW-DF2 relaxation of a molecule in VASP, 4 runs (28 to 56 atoms): 666 to 1,340 s each on 16 vCPUs (AMD EPYC).", "rev-vdW-DF2 force constants of a molecule by finite differences in VASP, 6 runs (28 to 56 atoms): 1,534 to 3,474 s each on 16 vCPUs (AMD EPYC, Intel Xeon).", "single points on a molecule, up to r²SCAN+rVV10, in VASP, 2 runs (28 to 56 atoms): 582 to 881 s each on 16 vCPUs (AMD EPYC).", "single points on a molecule, up to PBE0, in VASP, 2 runs (28 to 56 atoms): 137 to 1,313 s each on 16 vCPUs (AMD EPYC)."]}